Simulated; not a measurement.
{"formula": "Ca2Pd4InSn3", "space_group": "P-4m2", "property": "plasma frequency and Fermi velocity", "method": {"name": "r²SCAN", "program": "The DFT code and BoltzTraP2 26.3.1", "known_error": "In our tests on 28 metals, its plasma frequencies missed the measured ones by 13% in the median and were mostly too high, most of all in the magnets Fe and FeSn, at 1.7 and 2.6 times the measured."}, "notes": ["BoltzTraP2 interpolated the bands from 1518 irreducible k-points. The sums over the Fermi surface are at 300 K, without spin–orbit coupling. The plasma frequency is Drude's, unscreened. All electrons are taken to have one mean free path λ, which isn't calculated. Correlations that make electrons heavier are left out."], "values": {"plasma_frequency_eV": 5.09, "rms_fermi_velocity_1e5_m_per_s": 6.67, "resistivity_times_mean_free_path_1e-16_ohm_m2": 13.1, "lowest_plasma_frequency_eV": 4.08, "highest_plasma_frequency_eV": 5.53, "resistivity_times_mean_free_path_along_best_axis_1e-16_ohm_m2": 10.9, "resistivity_times_mean_free_path_along_worst_axis_1e-16_ohm_m2": 22.7}, "structure": {"cell": {"a": 4.481, "c": 11.064}, "sites": [["Ca", "2g", 0, 0.5, 0.2447], ["Pd", "1a", 0, 0, 0], ["Pd", "1b", 0.5, 0.5, 0], ["Pd", "2g", 0, 0.5, 0.6377], ["In", "1c", 0.5, 0.5, 0.5], ["Sn", "1d", 0, 0, 0.5], ["Sn", "2g", 0, 0.5, 0.8726]], "relaxed_in": "r²SCAN", "starting_structure": "a calculated one from the Alexandria database"}, "ground_state": {"method": "r²SCAN", "program": "dft", "energy_above_hull_meV_per_atom": 21, "magnetic_order": "none"}, "notes_on_the_results": {"notes": ["The plasma frequency is 5.53 eV in the ab plane and 4.08 along c, with a root mean square of 5.09. On their own k-mesh, these sums have 0.50 states per eV and atom at the Fermi level.", "The resistivity times λ is 10.9 × 10⁻¹⁶ Ω m² in the ab plane and 22.7 along c, with a harmonic mean of 13.1."]}, "run_times": {"this_property": ["r²SCAN single point with band energies (10 atoms, 196 k-points, bands at 50 k-points): 32 s on 4 vCPUs (AMD EPYC).", "r²SCAN single point with band energies, 9 runs (10 atoms, 196 k-points): from 14 s (bands at 105 k-points) to 53 s (bands at 759 k-points) on 16 vCPUs (AMD EPYC), summing to 5.0 min.", "BoltzTraP2, band interpolation and Boltzmann transport, 5 runs (10 atoms, 8 bands): from 6 s (50 irreducible k-points) to 18 s (1,518 irreducible k-points) on 4 vCPUs (Intel Xeon), summing to 44 s.", "Together these used 85 vCPU-minutes."]}}